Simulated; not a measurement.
{"formula": "Y8CP3Te4", "space_group": "R-3m", "property": "optical response and colour of a metal", "method": {"name": "r²SCAN+rVV10", "program": "dft", "known_error": "In our tests on 21 metals, its reflectance near 633 nm missed the measured one by 4 percentage points in the median, but by 19 to 28 in copper, TiN and AuAl₂, and in an earlier test by 38 in VN."}, "notes": ["The spectrum is that of independent particles, without local fields or spin–orbit coupling. The free electrons' damping isn't calculated, but taken as 0.1 eV. The transitions between bands are smeared by 0.1 eV, and their lifetimes, which would smooth peaks and dips, are left out.", "A reflectance is a flat surface's at normal incidence, and the colour is that of its mirror reflection in daylight. They and ε are means over polarisations. The film is free-standing and has that mean ε, and the sunlight is AM1.5G. The sphere is far smaller than the wavelength, and a value for a range is a mean over photon energy.", "The lowest plasmon is taken as the first energy at which ε₁ rises through zero with an ε₂ under 2, or under 5 if that zero is sharp. The strongest peak of energy loss can lie far higher. Over 8 eV ε₁ often grazes zero, so the plasmon can be many eV wide, and another zero could have counted. Its energy hasn't been tested against measurement."], "structure": {"cell": {"a": 8.106, "c": 20.963}, "sites": [["Y", "6c", 0, 0, 0.2628], ["Y", "18h", 0.1561, 0.8439, 0.0674], ["C", "3a", 0, 0, 0], ["P", "9e", 0.5, 0, 0], ["Te", "3b", 0, 0, 0.5], ["Te", "9d", 0.5, 0, 0.5]], "relaxed_in": "r²SCAN+rVV10", "starting_structure": "a calculated one from the Alexandria database"}, "values": {"unscreened_plasma_energy_of_free_electrons_eV": 3.19, "least_unscreened_plasma_energy_over_polarisations_eV": 2.22, "polarisation_of_plasmon_and_onset": "across c", "lowest_plasmon_eV": 16.21, "interband_onset_eV": null, "reflectance_percent": {"450 nm": 30, "550 nm": 31, "633 nm": 31, "650 nm": 31}, "permittivity_at_633_nm": {"ε1": 9.2, "ε2": 6.6}, "interband_ε2": {"0.5 eV": 9.1, "0.75 eV": 3.0, "1 eV": 2.5, "1.25 eV": 2.1, "1.5 eV": 1.9, "2 eV": 6.8, "3 eV": 7.2, "5 eV": 9.8}, "colour_CIELAB": {"L*": 63, "a*": 0, "b*": 1, "C*": 1}, "sunlight_absorbed_by_an_opaque_piece_percent": 65, "daylight_through_a_10_nm_film_percent": 47, "width_of_hyperbolic_range_eV": 0.23, "absorption_of_a_small_sphere_in_water_um2_per_um3": {"400 to 700 nm": 11, "700 to 1350 nm": 10}, "mean_interband_ε2_from_800_to_2500_nm": 2.9}, "ground_state": {"method": "r²SCAN+rVV10", "program": "dft", "energy_above_hull_meV_per_atom": 19, "magnetic_order": "none"}, "notes_on_the_results": {"notes": ["The free electrons' plasma energy is 3.19 eV (3.6 across c and 2.2 along c). The plasmon is given for light polarised across c, where the crystal conducts best. That polarisation's ε₁ first rises through zero at 1.27 eV, but with an ε₂ of 3.2 that is too damped to count as a plasmon. With such a loss a zero counts only if its width is under a fifth of its energy, and this one's width is 0.41 eV. The lowest zero that is sharp, or has little loss, is the plasmon at 16.21 eV.", "Up to 8 eV, the mean ε₂ of the transitions between bands has a local peak of 10 at 5.2 eV. For light polarised across c, the ε₂ of the transitions between bands is already over 1 at 0.3 eV, the lowest energy that is looked at, so no onset is given. A clear window, in which it stays under 1 just above the plasmon, is looked for only where the plasmon lies under 5 eV.", "At 633 nm, depending on the polarisation, it reflects 28% across c and 38% along c, a contrast of 10 points.", "Between 0.5 and 5 eV, a small sphere of it in water absorbs with its most prominent peak at 1.11 eV, where its cross-section for each volume is 19 μm² per μm³ and ε is −2.8 + 4.1i for the polarisation that absorbs most. By 5 eV that cross-section has risen further, to 37. The sphere's plasmon needs ε₁ near −3.5 and a small ε₂.", "From 0.80 eV to 1.03 eV the crystal is hyperbolic: ε₁ is negative for one polarisation and positive for another, and in both larger in size than ε₂. The loss matters least at 0.87 eV, where ε is −11 + 4.9i across c and 4.0 + 1.8i along c. Its lower end is set by the positive ε₁, and just beyond it ε is 2.1 + 2.2i along c. Its upper end is set by the negative ε₁, and just beyond it ε is −4.3 + 4.4i across c."]}, "run_times": {"this_property": ["r²SCAN+rVV10 single point with independent-particle optics (16 atoms, 196 k-points, 237 bands, k·p interpolation between the k-points): 63 s on 16 vCPUs (AMD EPYC)."]}}